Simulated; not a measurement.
{"formula": "Y4Ge3", "space_group": "I-43d", "property": "electric field gradients and quadrupole couplings", "method": {"name": "r²SCAN", "program": "dft", "known_error": "In our tests on 74 crystals, 83 quadrupole couplings of various elements lay typically 10% from the measured ones, and within 25% four times in five, though small ones can be far off."}, "notes": ["The gradients are for atoms at rest. Vzz is the tensor's principal value of largest size. A coupling is the size of eQVzz/h, for the isotope's tabulated quadrupole moment Q (Stone, IAEA, INDC(NDS)-0833, 2021)."], "caution": "Some of these results are doubtful; see the notes after them.", "structure": {"cell": {"a": 8.847}, "sites": [["Y", "16c", 0.0648, 0.0648, 0.0648], ["Ge", "12a", 0.375, 0, 0.25]], "relaxed_in": "r²SCAN", "starting_structure": "a calculated one from the Alexandria database"}, "values": {"sites": {"Y": {"Vzz_1e21_V_per_m2": -1.07, "asymmetry": 0.0}, "Ge": {"Vzz_1e21_V_per_m2": 6.53, "asymmetry": 0.0, "Vzz_axis": "along ⟨100⟩", "isotope": "73Ge", "quadrupole_coupling_size_MHz": 31.0, "highest_NQR_line_MHz": 5.16}}}, "ground_state": {"method": "r²SCAN", "program": "dft", "energy_above_hull_meV_per_atom": 0, "magnetic_order": "none"}, "notes_on_the_results": {"notes": ["Among the atoms of Ge, Vzz lies along 3 different directions.", "By Löwdin's projections, Ge's p orbital along the axis of Vzz holds 1.09 electrons, and the two across it 1.15 each on average. These counts move charge from anions to cations, so they compare only between sites with like neighbours, and to about 0.03 electron. In our tests an imbalance of under 0.2 electron followed the gradient poorly.", "At Y, a coarser mesh of k-points may change the gradient by up to a quarter, or by 0.04 × 10²¹ V/m² where it is small."]}, "run_times": {"this_property": ["r²SCAN single point with electric field gradients, 2 runs (14 atoms): 17 s (7×7×7 k-mesh) and 27 s (500 k-points) on 4 vCPUs (AMD EPYC).", "r²SCAN single point (14 atoms, 7×7×7 k-mesh): 27 s on 4 vCPUs (AMD EPYC).", "Together these used 4.7 vCPU-minutes."]}}